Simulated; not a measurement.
{"formula": "Sc6NiSi2", "space_group": "P-62m", "property": "Bader charges", "method": {"name": "r²SCAN, with Bader's analysis of the density", "program": "our DFT code", "known_error": "In our tests on over 100 crystals, our DFT code's and VASP's mean charges of an element differed by 0.01 e in the median, and by about 0.3 e at most, in perchlorates, where our DFT code's match a calculation with all the electrons."}, "notes": ["Sites are numbered by element in the order of the structure's list, and are given only where an element's atoms differ by 0.05 e or more.", "A Bader charge is not an oxidation state: in a salt it's usually smaller, and in an alloy it also counts how the atoms share the space.", "Our own script averages the atoms' charges, and gives any maximum of the density on a bond between two like atoms of a non-metal or metalloid to those atoms.", "Electrons between the atoms, as in an electride, count as an atom's unless the density has a maximum there.", "The remaining notes are on the crystal's structure and ground state.", "r²SCAN can give a metal moments that are too large, or that the real one lacks, and can choose the wrong order."], "values": {"mean_charges_e": {"Sc": 1.32, "Ni": -3.03, "Si": -2.43}, "charges_of_unlike_sites_e": {"Sc1": 1.36, "Sc2": 1.27}, "mean_basin_volumes_Å3": {"Sc": 13.4, "Ni": 32.1, "Si": 33.0}}, "structure": {"cell": {"a": 7.418, "c": 3.741}, "sites": [["Sc", "3f", 0.4073, 0, 0], ["Sc", "3g", 0.7493, 0, 0.5], ["Ni", "1a", 0, 0, 0], ["Si", "2d", "1/3", "2/3", 0.5]], "relaxed_in": "r²SCAN", "starting_structure": "a calculated one from the Open Quantum Materials Database"}, "ground_state": {"method": "r²SCAN", "program": "our DFT code", "energy_above_hull_meV_per_atom": 50, "magnetic_order": "ferromagnetic"}, "run_times": {"this_property": ["Our DFT code, r²SCAN single point with Bader charges (9 atoms, 637 k-points, spin-polarised): 97 s on 4 vCPUs (AMD EPYC)."]}}